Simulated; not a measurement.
{"formula": "CdZnSeS", "space_group": "P3m1", "property": "lattice thermal conductivity", "of": {"temperature_K": 300}, "method": {"name": "the phonons' Boltzmann equation with three-phonon, four-phonon and isotope scattering, and wave-like tunnelling between branches, on forces from r²SCAN", "program": "The DFT code, phono3py 4.13 and FourPhonon 1.3, with our own scripts for the force constants", "known_error": "In our test of r²SCAN near 300 K on 44 crystals that are bonded in three dimensions, it lay typically 13% above single crystals' measured values and 50% above polycrystals', and one in ten was off by a factor of 2."}, "notes": ["Cd and Zn are ordered here on sites with like surroundings, over which a real sample may mix them at random. The conductivity is the ordered model's. Scattering by disorder is left out, so the disordered alloy's may be several times lower, above all where it mixes unlike masses.", "The conductivity is a mean over directions, for the perfect lattice as it is at 0 K, whether or not that survives to this temperature.", "The force constants were fitted to the forces in 150 randomly displaced supercells, with Born charges found by perturbation theory with r²SCAN.", "The strongest bonds set the cubic forces' share, which says little of a loosely held atom.", "The carriers' medians are weighted by the heat that each mode carries, and that of the free path needn't be the product of the other two. These medians follow whichever modes still carry the heat, so more scattering can raise them.", "Branches are counted from the lowest at each wavevector.", "The phonons' mesh has 3,971 wavevectors, and a listed mode's share of the heat is that of all its equivalent wavevectors together. The modes nearest Γ also stand for the longer waves that the mesh misses, so their shares, and those of the lowest frequencies, depend on the mesh. The four-phonon rates are sampled at random, so the lifetime and share of a mode that is scattered mostly that way can be far off.", "Tunnelling between branches is in the conductivity, and is left out of the shares of the heat and of the medians.", "The grains' walls are taken to scatter every phonon. The values by axis within one grain include tunnelling.", "Wavevectors q are in the reciprocal axes of the conventional cell.", "The remaining notes are on the crystal's structure and ground state.", "The gap in r²SCAN is typically 20 to 30% too narrow, by our tests."], "structure": {"cell": {"a": 4.041, "c": 6.775}, "sites": [["Cd", "1a", 0, 0, 0], ["Zn", "1b", "1/3", "2/3", 0.4721], ["Se", "1b", "1/3", "2/3", 0.833], ["S", "1a", 0, 0, 0.3733]], "relaxed_in": "r²SCAN", "starting_structure": "a calculated one from the Materials Project"}, "values": {"conductivity_W_per_m_K": 6.0, "conductivity_by_axis_W_per_m_K": {"a": 5.7, "b": 5.7, "c": 6.5}, "isotopically_pure_conductivity_W_per_m_K": 6.1, "conductivity_in_100_nm_grains_W_per_m_K": 2.8, "conductivity_by_axis_within_one_100_nm_grain_W_per_m_K": {"a": 3.0, "b": 3.0, "c": 2.5}, "frequency_below_which_heat_is_carried_in_100_nm_grains_cm-1": {"50%": 46, "90%": 103}, "percent_of_heat_by_the_lowest_three_branches_in_100_nm_grains": 69, "lattice_thermal_diffusivity_mm2_per_s": 3.7, "isochoric_heat_capacity_MJ_per_m3_K": 1.63, "heat_carriers": {"median_free_path_nm": 130, "median_speed_km_per_s": 1.8, "median_lifetime_ps": 69, "percent_of_heat_capacity_that_carries_half_the_heat": 0.53}, "frequency_below_which_heat_is_carried_cm-1": {"50%": 28, "90%": 83}, "percent_of_heat_by_frequency_cm-1": {"0 to 20": 30, "20 to 40": 35, "40 to 60": 17, "60 to 80": 7, "80 to 100": 5, "100 to 120": 3, "over 120": 3}, "percent_of_heat_by_branch": {"1": 21, "2": 39, "3": 24, "4": 4, "5": 11, "6": 1, "7 to 12": 1}, "modes_that_carry_the_most_heat": [{"branch": 3, "at": "q = (1/19, 0, 0)", "equivalent_wavevectors": 6, "frequency_cm-1": 20, "speed_km_per_s": 3.8, "lifetime_ps": 170, "percent_of_heat": 5.1}, {"branch": 2, "at": "q = (1/19, 0, 0)", "equivalent_wavevectors": 6, "frequency_cm-1": 10, "speed_km_per_s": 2.0, "lifetime_ps": 570, "percent_of_heat": 4.6}, {"branch": 2, "at": "q = (1/19, 0, 1/11)", "equivalent_wavevectors": 6, "frequency_cm-1": 16, "speed_km_per_s": 2.4, "lifetime_ps": 340, "percent_of_heat": 3.5}, {"branch": 3, "at": "q = (0, 0, 1/11)", "equivalent_wavevectors": 2, "frequency_cm-1": 22, "speed_km_per_s": 4.9, "lifetime_ps": 200, "percent_of_heat": 3.2}, {"branch": 3, "at": "q = (0, 1/19, 1/11)", "equivalent_wavevectors": 6, "frequency_cm-1": 28, "speed_km_per_s": 4.1, "lifetime_ps": 100, "percent_of_heat": 3.1}, {"branch": 3, "at": "q = (1/19, 0, 1/11)", "equivalent_wavevectors": 6, "frequency_cm-1": 28, "speed_km_per_s": 4.0, "lifetime_ps": 110, "percent_of_heat": 3.0}, {"branch": 1, "at": "q = (0, 0, 1/11)", "equivalent_wavevectors": 2, "frequency_cm-1": 8, "speed_km_per_s": 1.8, "lifetime_ps": 890, "percent_of_heat": 2.0}, {"branch": 2, "at": "q = (0, 0, 1/11)", "equivalent_wavevectors": 2, "frequency_cm-1": 8, "speed_km_per_s": 1.8, "lifetime_ps": 890, "percent_of_heat": 2.0}], "heat_capacity_weighted_anharmonic_linewidth_percent_of_frequency": 3.3, "cubic_forces_at_classical_thermal_displacements_percent_of_harmonic": 23, "four_phonon_percent_of_heat_carrying_phonons_scattering": 23, "tunnelling_percent_of_conductivity": 1}, "ground_state": {"method": "r²SCAN", "program": "dft", "energy_above_hull_meV_per_atom": 87, "magnetic_order": "none"}, "notes_on_the_results": {"notes": ["The conductivity would be 33% higher without four-phonon scattering, and 1% lower in the relaxation-time approximation.", "Our own correction for the longest sound waves, which phono3py's mesh samples poorly, gives 13% of the conductivity.", "By the fitted force constants, the lowest optical mode at Γ is 47 cm⁻¹, moving the atoms mostly perpendicular to c, with 49% of its kinetic energy on Zn, 24% on Cd, 17% on S and 10% on Se; and the lowest mode of the waves that double the cell, at M, is 30 cm⁻¹, moving the atoms mostly perpendicular to c, with 66% of its kinetic energy on Cd and 33% on Se. Under 40 cm⁻¹ the fit can be off by tens of cm⁻¹, and can hide a weak instability. A mode can be low because its atoms are heavy, so these shares needn't show which atom is held most loosely.", "A separate calculation of its harmonic spectrum, by frozen waves, found no imaginary mode at its own wavevectors."]}, "run_times": {"this_property": ["Drawing of randomly displaced supercells: 1 s on 4 vCPUs (Intel Xeon).", "r²SCAN single point, 18 runs: from 10 s (32 atoms, 12 k-points) to 25 s (32 atoms, 36 k-points) on 16 vCPUs (AMD EPYC), summing to 4.0 min.", "r²SCAN single point, 136 runs: from 7 s (16 atoms, 2×2×2 k-mesh) to 35 s (28 atoms, 12 k-points) on 4 vCPUs (AMD EPYC), summing to 46 min.", "r²SCAN DFPT permittivity and Born charges with their ground state (4 atoms, 288 k-points, 1,125-point k-mesh for the density and further k-points of its own for the field's response): 1.7 min on 4 vCPUs (AMD EPYC).", "phono3py and FourPhonon, phonon Boltzmann transport with three-phonon scattering and randomly sampled four-phonon processes, after a fit of force constants to given forces (4 atoms, 3,971 three-phonon q-points): 4.7 min on 16 vCPUs (AMD EPYC).", "Together these used 5.5 vCPU-hours."]}}